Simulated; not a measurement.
{"formula": "Sr2GaNbO6", "space_group": "I4/m", "property": "point defect", "of": {"defect": "Ga on Nb's site"}, "method": {"name": "HSE06 supercell at one k-point, with the atoms held where r²SCAN left them after a search in PBEsol, and corrected for its size", "program": "VASP 6.6.1, with our DFT code for the band gap and the permittivities, and pydefect 0.10.1 for the correction", "known_error": "This sort of defect wasn't checked systematically, but donors' levels deeper than 0.1 eV were 0.3 eV from measured ones on average, and anion vacancies' 0.5 eV; it binds localised holes less deeply than our study in r²SCAN, by up to 2 eV in the widest gaps."}, "notes": ["Charges from +2 to −2 were calculated, in a supercell of 60 atoms whose images lie 9.6 Å apart. There, at one mean-value k-point, away from Γ, VASP relaxed 18 defect structures with PBEsol, and then, with r²SCAN, the best at each charge that the defect held. A relaxation stops, often at its first step in the second functional, once it is predicted to gain under 4 meV more in the first or 8 meV in the second, and that gain is counted. One that runs out of steps may have up to 50 meV left. The size correction (after Kumagai and Oba) uses a static permittivity of 28 to 31 by axis.", "Only the nearest neighbours are listed, so longer bonds may be left out.", "In such a compound of Nb, HSE06's gap may be too wide as well as too narrow, and the levels' depths err with it.", "The remaining notes are on the crystal's structure and ground state.", "In a wide-gap oxide of Ti, V, Nb, Ta, Mo or W, the gap in r²SCAN is typically 0 to 15% below the measured edge of absorption, by our tests."], "caution": "Some of these results are doubtful; see the notes after them.", "values": {"host_band_gap_eV": 4.96, "stable_charges": null, "transition_levels": [{"charges": "+1/-1", "above_valence_band_eV": null, "below_conduction_band_eV": null}, {"charges": "-1/-2", "above_valence_band_eV": 0.83, "below_conduction_band_eV": 4.13}]}, "structure": {"cell": {"a": 5.562, "c": 7.929}, "sites": [["Sr", "4d", 0, 0.5, 0.25], ["Ga", "2a", 0, 0, 0], ["Nb", "2b", 0, 0, 0.5], ["O", "4e", 0, 0, 0.2501], ["O", "8h", 0.2218, 0.2779, 0]], "relaxed_in": "r²SCAN", "starting_structure": "a calculated one from the Materials Cloud three-dimensional crystals database, as copied in the data set Massive Atomic Diversity"}, "ground_state": {"method": "r²SCAN", "program": "our DFT code", "energy_above_hull_meV_per_atom": 0, "magnetic_order": "none"}, "notes_on_the_results": {"notes": ["VASP then ran HSE06 on five of the defect's structures and on the perfect cell, with the atoms held. Those are the states that were stable in r²SCAN or might become so, and the hybrid hasn't tested any other charge. The valence-band top is the perfect cell's highest level, moved by r²SCAN's step from its k-point to the true top, and the gap of 5.0 eV is HSE06's by our DFT code.", "The study in r²SCAN has these doubts. At a charge of +1, but for the move of the valence-band top to HSE06's, holes are bound hardly more deeply than in the perfect crystal, if at all, and may lie on the host. So that charge isn't counted. By this method a hole also traps itself in the perfect crystal, by 0.39 eV, so no more than the rest of its depth binds it to the defect. Whether a charge more positive than 0 is stable isn't known, since that turns on an energy that this method can't give. The hybrid ran only on its structures, so a level beside a charge of +1 isn't settled here either.", "As the Fermi level rises through the gap, the defect's charge seems to go from +1 to −1, then −2. (+1/−1) isn't settled, and came out 0.83 eV above the valence-band top and 4.13 eV below the conduction-band bottom. It takes more than one electron at once (negative U), and there the charge 0 lies 0.47 eV higher. (−1/−2) lies 0.83 eV above the valence-band top and 4.13 eV below the conduction-band bottom.", "Counting from the valence-band top, the study from r²SCAN's energies, in the same gap, has (+1/0) at 0.70 eV; (0/−1) unsettled at 0.83 eV; (−1/−2) at 1.18 eV. That study's energy at a charge of −1 isn't plain r²SCAN's, whose self-interaction tends to spread a carrier. The trapped hole's energy is taken from its orbital, as calculated in the same structure without that carrier. Not all of that study's levels are settled.", "At a charge of −2, it has 6 O at 2.00 Å, where Nb had 6 O at 1.98 Å. At a charge of −1, with one unpaired electron and 78% of the atoms' spin on two O, it has 6 O at 1.94 to 2.03 Å, where Nb had 6 O at 1.98 Å. At a charge of +1, with one unpaired electron and 40% of the atoms' spin on one O, it has 6 O at 1.85 to 2.01 Å, where Nb had 6 O at 1.98 Å, and lies 0.3 Å off the site, and two O have formed a bond of 1.54 Å.", "At a charge of +1, HSE06 leaves a force of 1.0 eV/Å, net of any in the perfect cell, on an atom, so that state might gain up to some tenths of an eV by relaxing. With self-interaction taken out, the study in r²SCAN traps a hole 1.18 eV from the valence-band top, at a charge of −1. Methods can differ by half an eV or more on such a carrier, even on one structure."]}, "run_times": {"this_property": ["Our DFT code, r²SCAN single point (10 atoms, 4×4×4 k-mesh): 7 s on 4 vCPUs (AMD EPYC).", "Our DFT code, HSE06 single point with band energies (10 atoms, 4×4×4 k-mesh, bands at 4 k-points): 27 s on 16 vCPUs (AMD EPYC).", "Our DFT code, r²SCAN single point with band energies (10 atoms, 6×6×6 k-mesh, bands at 4 k-points): 10 s on 4 vCPUs (AMD EPYC).", "Our DFT code, r²SCAN DFPT Γ-point phonons, permittivity and Born charges with their ground state (10 atoms, 4×4×4 k-mesh, further k-points of its own for the field's response): 14 s on 16 vCPUs (AMD EPYC).", "pydefect, finite-size charge corrections, 28 runs: 2 to 3 s each on 4 vCPUs (AMD EPYC), summing to 58 s.", "Its runs, timed or not, include those on the perfect crystal, and the semilocal search for the defect's structures."]}}